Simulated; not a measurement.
{"formula": "Bi2MgMnS4Cl2", "space_group": "C2/m", "property": "Bader charges", "method": {"name": "r²SCAN, with Bader's analysis of the density", "program": "our DFT code", "known_error": "In our tests on over 100 crystals, our DFT code's and VASP's mean charges of an element differed by 0.01 e in the median, and by about 0.3 e at most, in perchlorates, where our DFT code's match a calculation with all the electrons."}, "notes": ["A Bader charge is not an oxidation state: in a salt it's usually smaller, and in an alloy it also counts how the atoms share the space.", "Our own script averages the atoms' charges, and gives any maximum of the density on a bond between two like atoms of a non-metal or metalloid to those atoms.", "The values leave out spin–orbit coupling.", "The remaining notes are on the crystal's structure and ground state.", "A non-collinear magnetic order, of which none was calculated, may be lower.", "Without spin–orbit coupling, the gap in r²SCAN of a compound of Pb, Bi or Po can be far wider than the real one, as it is in PbTe and Bi₂Te₃.", "With spin–orbit coupling a gap in r²SCAN is usually too narrow, so it needn't be nearer the real one than the gap without.", "r²SCAN can choose the wrong magnetic order, or give one to a crystal that really has none."], "values": {"mean_charges_e": {"Bi": 1.39, "Mg": 1.73, "Mn": 1.29, "S": -1.02, "Cl": -0.85}, "mean_basin_volumes_Å3": {"Bi": 23.0, "Mg": 5.8, "Mn": 11.6, "S": 26.1, "Cl": 30.6}}, "structure": {"cell": {"a": 12.51, "b": 3.866, "c": 9.458, "beta": 89.98}, "sites": [["Bi", "4i", 0.2819, 0, 0.7017], ["Mg", "2a", 0, 0, 0], ["Mn", "2c", 0, 0, 0.5], ["S", "4i", 0.0732, 0, 0.2537], ["S", "4i", 0.363, 0, 0.4479], ["Cl", "4i", 0.3728, 0, 0.061]], "relaxed_in": "r²SCAN", "starting_structure": "a calculated one from the Open Quantum Materials Database"}, "ground_state": {"method": "r²SCAN", "program": "our DFT code", "energy_above_hull_meV_per_atom": 4, "magnetic_order": "antiferromagnetic"}, "run_times": {"this_property": ["Our DFT code, r²SCAN single point with Bader charges (20 atoms, 96 k-points, spin-polarised): 42 s on 16 vCPUs (Intel Xeon)."]}}